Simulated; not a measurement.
{"formula": "NaAgPbF6", "space_group": "P4_2nm", "property": "relaxed structure and formation energy", "method": {"name": "r²SCAN", "program": "dft", "known_error": "On oxides and halides in our tests, it missed measured formation enthalpies by 0.07 eV per atom and volumes by 1% on average. Its competing phases and elements may have used any of our builds. Put on one zero, their energies agreed within 0.13 meV per atom in nine of ten, but about one magnetic run in fifty ended in another state."}, "notes": ["A learned potential took the relaxation's first steps, and DFT finished it. No distortion of lower symmetry was looked for, except any that an order of spins or orbitals brings, so the crystal may be unstable against one.", "The values with spin–orbit coupling rest on a further run, with no atom moved. All the others leave it out. In our tests on four compounds of Pb, formation energies lay 0.12 eV per atom below measured enthalpies on average without the coupling, and 0.03 below with it.", "The hull is built from a list of measured and predicted phases of these elements, in the same method. Most of those were relaxed by a learned potential and then loosely by DFT, which in a few left the potential's cell as it was.", "In our tests the cohesive energies of 22 transition metals missed by 0.4 eV per atom on average, and a compound carries its elements' errors in proportion.", "Without spin–orbit coupling, which lowers free atoms of Tl, Pb, Bi and Po, the cohesive energy is too high.", "A label such as F1 counts that element's sites, in the structure's order.", "The formation energy is relative to bcc Na, fcc Ag, fcc Pb and F₂ molecules.", "Our list of phases has no other structure of this formula, so none was compared.", "r²SCAN puts Cu's and Ag's filled d levels too high, so such a compound's gap is typically 1 to 2 eV too narrow, and can close."], "values": {"formation_energy_eV_per_atom": -2.144, "energy_above_hull_meV_per_atom": 20, "cohesive_energy_eV_per_atom": 3.48, "band_gap_eV": 0.8, "gap_is_direct": false, "least_direct_gap_eV": 0.95, "density_g_per_cm3": 5.22, "volume_Å3_per_atom": 15.97, "magnetic_order": "none", "formation_energy_with_spin_orbit_eV_per_atom": -2.111, "band_gap_with_spin_orbit_eV": 0.77, "least_direct_gap_with_spin_orbit_eV": 0.91, "dimensions_of_bonding": 3, "is_polar": true, "nearest_neighbours_Å": {"Pb–F": 2.09, "Na–F": 2.26, "Ag–F": 2.34}, "neighbours": {"Na": "6 F (2 at 2.26, 2 at 2.32 and 2 at 2.37 Å) [NaF₆ octahedron, angles 70 to 101°]", "Ag": "6 F (2 at 2.34, 2 at 2.42 and 2 at 2.47 Å) [AgF₆ octahedron, angles 71 to 103°]", "Pb": "6 F (4 at 2.09 and 2 at 2.10 Å) [PbF₆ octahedron, angles 80 to 96°]", "F1": "1 Pb at 2.10 Å, 1 Ag at 2.34 Å and 1 Na at 2.37 Å", "F2": "1 Pb at 2.09 Å, 1 Na at 2.26 Å and 1 Ag at 2.47 Å", "F3": "1 Pb at 2.09 Å, 1 Na at 2.32 Å and 1 Ag at 2.42 Å"}, "shortest_distances_of_other_pairs_Å": {"Na–Ag": 3.49, "Ag–Pb": 3.53, "Na–Pb": 3.55}, "lowest_mixture_of_other_formulas": [{"formula": "Na2PbF6", "space_group": "P4_2/mnm", "share_of_atoms": 0.5, "formation_energy_eV_per_atom": -2.577, "structure_is_by_analogy": true}, {"formula": "AgPbF4", "space_group": "I4/mcm", "share_of_atoms": 0.333, "formation_energy_eV_per_atom": -1.962, "structure_is_from": "Alexandria"}, {"formula": "AgF2", "space_group": "Pbca", "share_of_atoms": 0.167, "formation_energy_eV_per_atom": -1.328, "structure_is_from": "the Materials Project"}], "energy_above_that_mixture_meV_per_atom": 20}, "structure": {"cell": {"a": 5.215, "c": 10.57}, "sites": [["Na", "2a", 0, 0, 0], ["Ag", "2a", 0, 0, 0.3304], ["Pb", "2a", 0, 0, 0.6643], ["F", "4c", 0.1836, 0.1836, 0.8156], ["F", "4c", 0.1945, 0.1945, 0.5208], ["F", "4c", 0.2171, 0.2171, 0.1584]], "relaxed_in": "r²SCAN", "before_relaxation": {"source": "a calculated one from the Alexandria database", "space_group": "P4_2nm", "cell": {"a": 5.3, "c": 10.788}, "sites": [["Na", "2a", 0, 0, 0], ["Ag", "2a", 0, 0, 0.3299], ["Pb", "2a", 0, 0, 0.6644], ["F", "4c", 0.1856, 0.1856, 0.8152], ["F", "4c", 0.1932, 0.1932, 0.52], ["F", "4c", 0.2169, 0.2169, 0.1601]]}}, "notes_on_the_results": {"notes": ["Through its 6 F, Na shares edges with 1 Ag and 1 Pb, and corners with 4 Ag and 4 Pb. Through its 6 F, Ag shares edges with 1 Na and 1 Pb, and corners with 4 Na and 4 Pb. Through its 6 F, Pb shares edges with 1 Na and 1 Ag, and corners with 4 Na and 4 Ag.", "No moments survive from a start with parallel spins.", "The band gap is indirect, from a point near k = (0.49, 0.03, 0.5) to Γ. The least direct gap lies at Γ. Here k is in the reciprocal axes of the conventional cell."]}, "run_times": {"relaxation_and_ground_state": ["The learned potential PET-MAD, first guess at the structure, which DFT may not use (18 atoms): 13 s on 4 vCPUs (Intel Xeon).", "r²SCAN single point, 3 runs (18 atoms): from 14 s (75 k-points) to 34 s (36 k-points, spin-polarised) on 4 vCPUs (Intel Xeon), summing to 70 s.", "r²SCAN relaxation (18 atoms, 64 k-points, 5 steps): 13 s on 16 vCPUs (Intel Xeon).", "r²SCAN single point with band energies (18 atoms, 72 k-points, bands at 63 k-points): 20 s on 16 vCPUs (Intel Xeon).", "r²SCAN single point with band energies, 3 runs (18 atoms, 72 k-points): from 26 s (bands at 10 k-points) to 28 s (bands at 7 k-points) on 4 vCPUs (Intel Xeon), summing to 81 s.", "r²SCAN+SOC single point with band energies (18 atoms, 75 k-points, bands at 13 k-points): 30 s on 16 vCPUs (Intel Xeon).", "Together these used 28 vCPU-minutes."]}}